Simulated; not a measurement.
{"formula": "Ta3SeI3Br4", "space_group": "P3m1", "property": "orbital make-up of the electronic states", "method": {"name": "r²SCAN+rVV10, with Löwdin's projections of the states", "program": "our DFT code", "known_error": "In our tests on 61 crystals, our DFT code and VASP agreed within 0.05 eV on a centre and 1 point on a share nine times in ten, but another choice of orbitals often changes a share by 10 to 60% of itself, and typically moves a centre by 0.1 eV, or by 0.3 for an early metal's d and 0.7 for a metal's p."}, "notes": ["Our DFT code projects the states on free atoms' orbitals, made orthogonal by Löwdin's method, and our own script averages over energy, so counts and shares are approximate.", "A shell's centre is the mean energy of the middle 80% of its filled states, over all its element's atoms, and its marks are the means around their 10% and 90% points. Its count includes its share of the bonds, so a formally empty shell has one too.", "Energies are from the valence-band top, and states are counted down to −17 eV. A shell may have gaps between its marks, so its centre is a mean and needn't be a level. Weight in a distant band can pull a mark far out, and the centre too.", "The shares of the highest filled and the lowest empty state are means over any states that are degenerate with them. Those within 0.3 eV can differ, since a flatter band nearby can outweigh that state.", "The rest of the states lies in shells that aren't named, such as most elements' outer s, or in no orbital, as between the atoms. Most metals' empty p shells aren't projected on, so their neighbours' counts and shares take in part of that weight.", "These states are calculated without spin–orbit coupling, which would split Br 4p, I 5p, Se 4p and Ta 5d."], "caution": "The crystal's structure or ground state is in some doubt; see the notes after the results.", "values": {"filled_shells": {"Ta 5d": {"electrons_per_atom": 3.9, "centre_eV": -2.47, "lower_mark_eV": null, "upper_mark_eV": -0.1}, "Se 4p": {"electrons_per_atom": 4.3, "centre_eV": -3.17, "lower_mark_eV": -5.2, "upper_mark_eV": -1.4}, "I 5p": {"electrons_per_atom": 5.2, "centre_eV": -2.82, "lower_mark_eV": -4.9, "upper_mark_eV": -0.9}, "Br 4p": {"electrons_per_atom": 5.2, "centre_eV": -4.19, "lower_mark_eV": -5.7, "upper_mark_eV": -2.4}}, "shares_within_0.3_eV_of_the_valence_band_top_percent": {"Ta 5d": 80, "I 5p": 10, "Se 4p": 4, "Br 4p": 3, "the rest": 3}, "shares_within_0.3_eV_of_the_conduction_band_bottom_percent": {"Ta 5d": 70, "Br 4p": 17, "I 5p": 7, "Se 4p": 1, "the rest": 4}, "shares_of_the_highest_filled_state_percent": {"Ta 5d": 79, "I 5p": 9, "Br 4p": 4, "Se 4p": 4, "the rest": 4}, "shares_of_the_lowest_empty_state_percent": {"Ta 5d": 72, "Br 4p": 14, "I 5p": 7, "Se 4p": 2, "the rest": 5}}, "structure": {"cell": {"a": 7.353, "c": 6.601}, "sites": [["Ta", "3d", 0.1307, 0.8693, 0], ["Se", "1a", 0, 0, 0.2862], ["I", "3d", 0.5024, 0.4976, 0.2384], ["Br", "1b", "1/3", "2/3", 0.7975], ["Br", "3d", 0.8335, 0.1665, 0.7453]], "relaxed_in": "r²SCAN+rVV10", "starting_structure": "a calculated one, made by putting other elements into a structure from the Materials Project or the Crystallography Open Database and relaxing it with the learned potential PET-OMat"}, "ground_state": {"method": "r²SCAN+rVV10", "program": "our DFT code", "energy_above_hull_meV_per_atom": 17, "magnetic_order": "none"}, "notes_on_the_results": {"notes": ["Part of Ta 5d lies far down, among the s bands, which pull its lower mark down to −7.6 eV, so that isn't given as a value.", "The remaining notes are on the crystal's structure and ground state.", "At its size, the gap in r²SCAN+rVV10 is typically 20 to 40% too narrow, by our tests, and can be under half the real one."]}, "run_times": {"this_property": ["Our DFT code, r²SCAN+rVV10 single point with density of states (11 atoms, 5×5×5 k-mesh, 9×9×9 k-mesh for the density of states): 28 s on 16 vCPUs (AMD EPYC)."]}}